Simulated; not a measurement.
{"formula": "SnVO2", "space_group": "C2/m", "property": "magnetic ground state among collinear orders", "method": {"name": "r²SCAN+U (U = 1 eV on V)", "program": "dft", "known_error": "On oxides and halides with a U in our tests, it told rightly whether a magnet has a net moment or is an antiferromagnet in 158 of 184, missed measured ordered moments by 0.3 μB on average, and gave an order to 10 of 11 that really have none."}, "notes": ["The moments are spins alone, and a site's is that within a sphere whose radius is about 0.4 of its atom's shortest bond.", "The values with spin–orbit coupling rest on a further run, with no atom moved and the spins started along c. All the others leave it out.", "With a U, an order of the d orbitals can distort a crystal far more than it really does."], "caution": "Some of these results are doubtful; see the notes after them.", "values": {"magnetic_order": "antiferromagnetic", "kind_of_order_is_decided_in_this_method": false, "net_moment_μB_per_formula_unit": 0.0, "site_moments_μB": {"V": [1.54, -1.54]}, "with_spin_orbit": {"sizes_of_spin_moments_μB": {"V": 1.54}}, "without_it_on_the_same_k_points": {"sizes_of_spin_moments_μB": {"V": 1.54}}, "list_of_orders_from_another_structure_or_filling": [{"order": "spins opposed in 2/3 of the V–V pairs at 3.09 Å, 2/3 at 5.35 Å and 1/3 at 6.85 Å", "energy_meV_per_magnetic_atom": -14.4}, {"order": "spins opposed in 2/3 of the V–V pairs at 3.09 Å, 2/3 at 5.35 Å and half at 6.85 Å", "energy_meV_per_magnetic_atom": -14.0}, {"order": "the ground state's order (spins opposed in 2/3 of the V–V pairs at 3.09 Å, 2/3 at 5.35 Å and 2/3 at 6.85 Å)", "energy_meV_per_magnetic_atom": -14.0}, {"order": "spins opposed in 2/3 of the V–V pairs at 3.09 Å, 1/3 at 5.35 Å and half at 6.85 Å", "energy_meV_per_magnetic_atom": -9.1}, {"order": "parallel spins", "energy_meV_per_magnetic_atom": 0}]}, "structure": {"cell": {"a": 5.453, "b": 3.03, "c": 6.817, "beta": 104.52}, "sites": [["Sn", "2a", 0, 0, 0], ["V", "2d", 0, 0.5, 0.5], ["O", "4i", 0.1127, 0, 0.3468]], "relaxed_in": "r²SCAN+U (U = 1 eV on V)", "starting_structure": "a calculated one from the Alexandria database"}, "ground_state": {"method": "r²SCAN+U", "program": "dft", "energy_above_hull_meV_per_atom": 110}, "notes_on_the_results": {"notes": ["By their coarse meshes of k-points, the list's energies can be several meV off.", "The runs in the list of orders had another structure, spin state or filling of the orbitals than the ground state, so their energies don't measure the coupling of its spins.", "The crystal's relaxation began in space group R-3m with 4 atoms in the primitive cell, and didn't keep that symmetry.", "The magnetic order is undecided, since the lowest states are too close to rank with confidence. One of them has a net moment of 2.0 μB per formula unit, and the values are for another. Spins are parallel out to 3.03 Å, and opposed in all of the V–V pairs at 3.12 Å. The spins form alternating (100) layers, 2.6 Å apart.", "This is the lowest state found from nine collinear starts. The list's distances and energies, per V, are from rougher runs with fewer k-points, on the structure to which parallel spins first relaxed. With the two compared states relaxed and with the full k-points, this state lies 1.9 meV per V below parallel spins. The order that is lowest in the list has no final run to set against this one, so the pattern of the opposed spins is in doubt. The list leaves out further states, from −9.1 up.", "Parallel spins gain 42 meV per V by a distortion that changes the crystal's symmetry, to which an opposed order led, and the comparison allows for that.", "The electrons with a U may settle in several states, and this is the lowest that a search found in this cell. The orbitals with a U have less symmetry than the starting structure, and the atoms were free to follow.", "The crystal comes out as a metal with its U, which suits insulators: a U favours moments, and an order of charges or orbitals that would open a gap can be missed."]}}